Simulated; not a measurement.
{"formula": "SbPO4", "space_group": "P2_1/m", "property": "surface energy and band edges", "of": {"face": "(0 0 1)", "termination": "Sb, with 2 O at 0.29 Å beneath it as cut"}, "method": {"name": "r²SCAN+rVV10 on a slab, with HSE06 for the band edges that are marked so", "program": "dft", "known_error": "In our tests on ten faces, ionisation energies were on average 0.4 eV off in HSE06 and 0.8 in r²SCAN, and up to 1.1 and 1.7 too low (MgO), and seven faces' affinities 0.3 and 0.4 eV off on average, and up to 0.9 and 1.2; the surface energy is untested."}, "notes": ["The band edges are the crystal's own, and leave out the face's states in the gap.", "Layers, chains or molecules can stay where the learned potential left them, with forces under the limit, so the outer atoms' moves are unsure.", "The cut breaks only long contacts, 12.5 Sb–O (2.88 Å) per nm², for the two new faces together.", "The slab is bare and stoichiometric. A learned potential (PET-OMat) chose its cut and starting positions, from which r²SCAN+rVV10 relaxed it, with its middle held. A reconstruction may have been missed.", "The values leave out spin–orbit coupling.", "The remaining notes are on the crystal's structure and ground state.", "The gap in r²SCAN+rVV10 is typically 20 to 30% too narrow, by our tests."], "structure": {"cell": {"a": 4.728, "b": 6.761, "c": 5.069, "beta": 94.91}, "sites": [["Sb", "2e", 0.2044, 0.25, 0.1733], ["P", "2e", 0.7227, 0.25, 0.6083], ["O", "2e", 0.3948, 0.25, 0.5523], ["O", "2e", 0.8277, 0.25, 0.3251], ["O", "4f", 0.1758, 0.5698, 0.2301]], "relaxed_in": "r²SCAN+rVV10", "starting_structure": "a calculated one from the Materials Project", "slab": {"atoms": 48, "thickness_A": 20.2, "surface_cell": {"a": 4.73, "b": 6.76, "gamma": 90.0}}}, "values": {"surface_energy_J_per_m2": 0.29, "ionisation_energy_eV": 6.41, "electron_affinity_eV": 1.81, "ionisation_energy_hse06_eV": 6.88, "electron_affinity_hse06_eV": 1.42, "gap_at_face_eV": 4.32, "empty_surface_states_below_conduction_bottom_eV": 0.29, "tensile_surface_stress_averaged_over_directions_N_per_m": 0.2, "outer_atoms_move_out_from_slab_middle_A": {"Sb": -0.04}}, "ground_state": {"method": "r²SCAN+rVV10", "program": "dft", "energy_above_hull_meV_per_atom": 0, "magnetic_order": "none"}, "run_times": {"this_property": ["The learned potential PET-OMat, first guess at the structure, which DFT may not use (12 atoms): 12 s on 4 vCPUs (AMD EPYC).", "The learned potential PET-OMat, screening and relaxations of candidate slabs, 3 runs (at most 128 atoms): from 63 s (1 face) to 7.8 min (13 faces) on 16 vCPUs, summing to 13 min.", "r²SCAN+rVV10 relaxation in a fixed cell, 6 runs (cell with vacuum): from 15 s (24 atoms, 16 k-points, 8 steps) to 35 s (72 atoms, 9 k-points, 8 steps) on 16 vCPUs (AMD EPYC), summing to 2.2 min.", "r²SCAN+rVV10 single point, 6 runs (cell with vacuum): from 8 s (24 atoms, 20 k-points) to 17 s (36 atoms, 15 k-points) on 16 vCPUs (AMD EPYC), summing to 81 s.", "r²SCAN+rVV10 single point, 6 runs: from 7 s (12 atoms, 75 k-points) to 30 s (48 atoms, 4 k-points, cell with vacuum) on 4 vCPUs (AMD EPYC), summing to 82 s.", "r²SCAN+rVV10 single point with band energies, 3 runs (cell with vacuum): from 26 s (48 atoms, 15 k-points, bands at 22 k-points) to 41 s (72 atoms, 9 k-points, bands at 16 k-points) on 16 vCPUs (AMD EPYC), summing to 1.7 min.", "r²SCAN+rVV10 single point with band energies, 2 runs (12 atoms, bands at 1 k-point): 6 s (45 k-points) and 7 s (48 k-points) on 4 vCPUs (AMD EPYC).", "HSE06 single point with band energies (12 atoms, 45 k-points, bands at 6 k-points): 12 s on 16 vCPUs (AMD EPYC).", "HSE06 single point, 3 runs (cell with vacuum): from 1.7 min (24 atoms, 9 k-points) to 7.7 min (48 atoms, 4 k-points) on 16 vCPUs (AMD EPYC), summing to 13 min.", "Together these used 8.5 vCPU-hours.", "These runs were for 3 cuts of its faces together."]}}